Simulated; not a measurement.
{"formula": "Ba2GaNbO6", "space_group": "Fm-3m", "property": "point defect", "of": {"defect": "Mg on Ga's site"}, "method": {"name": "r²SCAN supercell at one k-point, searched from several starting structures in PBEsol, relaxed in VASP, given its energies by single points in our DFT code, corrected for its size, and set against HSE06's band edges", "program": "VASP 6.6.1 for the supercells' structures, with our DFT code for their energies, our DFT code for the band edges and the permittivity, and pydefect 0.10.1 for the correction", "known_error": "Twenty-four acceptors' levels were 0.26 eV from measured ones on average, and mostly too deep, and localised holes were up to 0.8 eV too deep; formation energies were 0.5 eV off for Schottky and Frenkel pairs, nearly all in halides, and a like calculation of neutral oxygen vacancies was 0.8 eV off. All those tests but the oxygen vacancies' had VASP's energies for the supercells, and not our DFT code's. The cells weren't relaxed again in our DFT code, which would usually change the energies only slightly."}, "notes": ["Charges from +1 to −1 were calculated, in a supercell of 60 atoms whose images lie 9.9 Å apart. There, at one mean-value k-point, away from Γ, VASP relaxed nine defect structures with PBEsol, and then, with r²SCAN, the best at each charge that the defect held. A relaxation stops, often at its first step in the second functional, once it is predicted to gain under 4 meV more in the first or 8 meV in the second, and that gain is counted. One that runs out of steps may have up to 50 meV left. The size correction (after Kumagai and Oba) uses a static permittivity of 33.", "This Mg has no valence electron left to give once the defect's charge is −1, so at +1 the further holes are on the host's atoms. Only the nearest neighbours are listed, so longer bonds may be left out. In such a compound of Nb, HSE06's gap may be too wide as well as too narrow, and the levels' depths err with it. The edges' error also passes into the formation energies of charged states, and of those with a shallow or localised carrier.", "The remaining notes are on the crystal's structure and ground state.", "In a wide-gap oxide of Ti, V, Nb, Ta, Mo or W, the gap in r²SCAN is typically 0 to 15% below the measured edge of absorption, by our tests."], "caution": "Some of these results are doubtful; see the notes after them.", "values": {"host_band_gap_eV": 4.81, "stable_charges": [1, 0, -1], "transition_levels": [{"charges": "+1/0", "above_valence_band_eV": null, "below_conduction_band_eV": null}, {"charges": "0/-1", "above_valence_band_eV": null, "below_conduction_band_eV": null}], "formation_energy_with_fermi_level_at_valence_band_top_eV": {"+1": null, "0": null, "-1": 2.22}, "formation_energy_with_fermi_level_in_mid_gap_eV": -0.18, "growth_for_these_energies": {"favours_the_defect": "most", "chemical_potentials_from_elements_at_0_K_eV": {"Mg": -5.56, "Ga": -4.06}, "in_equilibrium_with": ["O₂ gas at 1000 K and 1 bar", "solid Ba₃Ga₄O₉ from the Materials Project", "solid Ba₄GaNbO₈ (structure by analogy)", "solid Ba₃MgNb₂O₉ from the Materials Project"]}, "unpaired_electrons": {"+1": null, "0": 1, "-1": 0}}, "structure": {"cell": {"a": 8.064}, "sites": [["Ba", "8c", 0.25, 0.25, 0.25], ["Ga", "4a", 0, 0, 0], ["Nb", "4b", 0.5, 0.5, 0.5], ["O", "24e", 0.2516, 0, 0]], "relaxed_in": "r²SCAN", "starting_structure": "a calculated one from the Alexandria database"}, "ground_state": {"method": "r²SCAN", "program": "our DFT code", "energy_above_hull_meV_per_atom": 0, "magnetic_order": "none"}, "notes_on_the_results": {"notes": ["Aligned by the mean electrostatic potential, HSE06's valence-band top lies 0.77 eV below r²SCAN's, and its conduction-band bottom 0.34 eV above r²SCAN's, whose gap is 3.70 eV with the supercell's settings. Unless it is said below, a deep level stays put while those edges move, so its depth changes by that edge's shift.", "The formation energies and levels are from single points in our DFT code with r²SCAN, at the same k-point, on the structures that VASP relaxed: the perfect cell's and the defect's at charges of +1 and −1, and also as the trapped hole distorts it. The elements' energies are our DFT code's too, as the chemical potentials are. The structures, the spins, the orbitals that decide which states count and the relaxation that follows a capture are VASP's. So are r²SCAN's own gap and band edges above, and the energy by which the perfect crystal traps a carrier, which therefore compares only roughly with the energies here.", "At a charge of −1, it has 6 O at 2.07 Å, where Ga had 6 O at 2.03 Å. At a charge of +1, it has 6 O at 1.94 to 2.11 Å, where Ga had 6 O at 2.03 Å, and 2 O atoms have moved 0.6 to 0.8 Å off their sites, and two O have formed a bond of 1.56 Å. At a charge of 0 the defect has the localised hole. 64% of its orbital is on one O, with 16% in all on two more O nearby. The first O's bond to Nb, of 1.96 Å, lengthens by 0.18 Å, its bond to Mg, of 2.07 Å, hardly changes, and its 4 bonds to Ba, of 2.84 Å, lengthen by 0.03 Å.", "The following capture's numbers are only for information, and aren't settled, since the energy of one of its two charges isn't. At a charge of 0 the defect can capture an electron from the conduction-band bottom, which frees 4.35 eV. The atoms then move, by 2.0 amu^½ Å in mass-weighted distance, and give 0.98 eV to phonons, so the emission peaks at 3.37 eV. Of that relaxation, 0.36 eV is the correction for the cell's size, mostly for the ions' polarisation beyond it. The motion and its forces are only those within the cell. By the forces that set off that motion, the phonons' mean energy is 54 meV, and so the Huang–Rhys factor is 18. That makes the band 0.54 eV wide at half its height in the cold, and 0.61 eV at 300 K. The two states' parabolas cross 2.9 eV up, which is the classical barrier to capture without light. Any error in HSE06's gap passes into these energies.", "A hole traps itself beside it by 0.41 eV, and in the perfect crystal by 0.32 eV, both by VASP, so the defect hardly binds it, and the energy and levels at a charge of 0 aren't counted.", "These numbers aren't settled, and are only for information. With the Fermi level at the valence-band top, the formation energy came out at 1.76 eV at a charge of 0. A localised carrier's energy is from an orbital of the distorted cell without it, and moves with its band edge from r²SCAN to HSE06.", "O₂ is taken as no richer than at 1000 K and 1 bar, and all else is at 0 K. With the Fermi level less than 2.59 eV below the conduction-band bottom its energy is below zero, so it would form until it had pushed the Fermi level back.", "With two or more holes, this defect may have a lower structure than the search found, since two O atoms can then bond, and not every pair was tried. So the values that this is likeliest to change aren't given, and the others are for the structures that were found.", "At one or more charges, the potentials at the distant atoms, on which the correction for the supercell's size is aligned, disagree among themselves. So that correction is unusually uncertain there, and the values that it's likeliest to spoil aren't given."]}, "run_times": {"this_property": ["Our DFT code, r²SCAN single point (10 atoms, 4×4×4 k-mesh): 5 s on 4 vCPUs (Intel Xeon).", "Our DFT code, HSE06 single point with band energies (10 atoms, 4×4×4 k-mesh, bands at 1 k-point): 11 s on 16 vCPUs (AMD EPYC).", "Our DFT code, r²SCAN single point with band energies (10 atoms, 5×5×5 k-mesh, bands at 4 k-points): 5 s on 4 vCPUs (Intel Xeon).", "Our DFT code, r²SCAN DFPT Γ-point phonons, permittivity and Born charges with their ground state (10 atoms, 4×4×4 k-mesh, further k-points of its own for the field's response): 54 s on 4 vCPUs (Intel Xeon).", "pydefect, finite-size charge corrections, 13 runs: 2 to 4 s each on 4 vCPUs (AMD EPYC), summing to 37 s.", "Our DFT code, r²SCAN single point, 4 runs (60 atoms, 1 k-point): from 14 s (charged cell) to 42 s on 4 vCPUs (Intel Xeon), summing to 94 s.", "Our DFT code, r²SCAN single point with band energies (10 atoms, 5×5×5 k-mesh, bands at 16 k-points): 11 s on 4 vCPUs (Intel Xeon).", "Its runs, timed or not, include those on the perfect crystal, and any on an element, but not those behind its hull of competing phases."]}}